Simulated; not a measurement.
{"formula": "YMg2Cu9", "space_group": "P6_3/mmc", "property": "electric field gradients and quadrupole couplings", "method": {"name": "r²SCAN", "program": "dft", "known_error": "In our tests on 74 crystals, 83 quadrupole couplings of various elements lay typically 10% from the measured ones, and within 25% four times in five, though small ones can be far off."}, "notes": ["The gradients are for atoms at rest. Vzz is the tensor's principal value of largest size. A coupling is the size of eQVzz/h, for the isotope's tabulated quadrupole moment Q (Stone, IAEA, INDC(NDS)-0833, 2021). A site's number counts its element's sites in the structure's order."], "caution": "Some of these results are doubtful; see the notes after them.", "values": {"sites": {"Y": {"Vzz_1e21_V_per_m2": 5.65, "asymmetry": 0.0}, "Mg": {"Vzz_1e21_V_per_m2": 0.02}, "Cu1": {"Vzz_1e21_V_per_m2": -4.42, "asymmetry": 0.0, "Vzz_axis": "along c", "isotope": "63Cu", "quadrupole_coupling_size_MHz": 23.5, "highest_NQR_line_MHz": 11.7}, "Cu2": {"Vzz_1e21_V_per_m2": -3.78, "asymmetry": 0.0, "Vzz_axis": "along c", "isotope": "63Cu", "quadrupole_coupling_size_MHz": 20.1, "highest_NQR_line_MHz": 10.0}, "Cu3": {"Vzz_1e21_V_per_m2": -4.63, "asymmetry": 0.0, "Vzz_axis": "along c", "isotope": "63Cu", "quadrupole_coupling_size_MHz": 24.6, "highest_NQR_line_MHz": 12.3}, "Cu4": {"Vzz_1e21_V_per_m2": -4.42, "asymmetry": 0.58, "Vzz_axis": "at 39° to its shortest bond (to Cu)", "isotope": "63Cu", "quadrupole_coupling_size_MHz": 23.5, "highest_NQR_line_MHz": 12.4}}}, "structure": {"cell": {"a": 4.965, "c": 16.014}, "sites": [["Y", "2c", "1/3", "2/3", 0.25], ["Mg", "4f", "1/3", "2/3", 0.0324], ["Cu", "2a", 0, 0, 0], ["Cu", "2b", 0, 0, 0.25], ["Cu", "2d", "1/3", "2/3", 0.75], ["Cu", "12k", 0.1678, 0.3356, 0.6234]], "relaxed_in": "r²SCAN", "starting_structure": "a calculated one from the Materials Project"}, "ground_state": {"method": "r²SCAN", "program": "dft", "energy_above_hull_meV_per_atom": 0, "magnetic_order": "none"}, "notes_on_the_results": {"notes": ["By Löwdin's projections, Cu1's d orbitals hold 9.82 electrons, and dxy + dx²−y² − (dxz + dyz)/2 − dz² is +0.02, with z along the axis of Vzz; Cu3's d orbitals hold 9.75 electrons, and dxy + dx²−y² − (dxz + dyz)/2 − dz² is +0.01, with z along the axis of Vzz; Cu4's d orbitals hold 9.80 electrons, and dxy + dx²−y² − (dxz + dyz)/2 − dz² is +0.01, with z along the axis of Vzz. These counts move charge from anions to cations, so they compare only between sites with like neighbours, and to about 0.03 electron. A positive imbalance makes Vzz more positive, but uneven p orbitals, which aren't counted, often outweigh it.", "At Y and Mg, a coarser mesh of k-points may change the gradient by up to a quarter, or by 0.04 × 10²¹ V/m² where it is small.", "At Mg the asymmetry comes out as 0.00, and 25Mg's coupling and highest NQR line as 0.081 and 0.024 MHz. Only Vzz is given as a value, and it shows only that the gradient is near zero, since in a metal so small a one may be mostly the k-mesh's noise."]}, "run_times": {"this_property": ["r²SCAN single point with electric field gradients, 2 runs (24 atoms): 24 s (300 k-points) and 32 s (676 k-points) on 16 vCPUs (AMD EPYC).", "r²SCAN single point (24 atoms, 400 k-points): 35 s on 16 vCPUs (AMD EPYC).", "Together these used 24 vCPU-minutes."]}}